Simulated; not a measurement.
{"material": "amorphous Ge₄₄Te₅₆", "family": "infrared chalcogenide glasses", "design": {"base": "Ge", "second": "Te", "second_percent": 56, "third": null, "third_percent": 0, "fourth": null, "fourth_percent": 0}, "nominal_atomic_percent": {"Ge": 44.0, "Te": 56.0}, "method": "One cell of this glass, which learned potentials quenched from the melt and DFT then relaxed. One cell's values scatter about the glass's. The melts were cooled under a load, which was chosen to bring six trial glasses near their measured densities. So fast a quench leaves more disorder than a real glass has, and the composition may really crystallise or unmix. VASP then calculated the cells in r²SCAN+rVV10 at one k-point, without spin. A cell counts as relaxed if no force is over 0.15 eV/Å. A learned potential proposes how the ions follow a strain or a field, and directions in which it slides are pinned. That can leave one cell's modulus a fifth too high. The moduli are Voigt's averages, an upper bound. Neighbours are counted within 0.4 Å of the sum of their covalent radii but not across four-membered rings, and their means are over the atoms. The mean bond length averages each kind of bond's median. The formation energy is from the elements' crystals and molecules, whose runs had their own cutoff and k-meshes, with no correction. The electrons' responses are plain r²SCAN's. The spectrum is of independent electrons on a finer mesh, with the empty bands raised by HSE06's shift. Tauc's line is fitted where α is 100,000 to 400,000 per cm. The index is at 1550 nm, from that spectrum alone. The index leaves out the defects' absorption, below the Tauc gap or under 0.25 eV in r²SCAN. A nearly gapless cell's index can be a fifth from the others'.", "check_against_measurements": {"summary": "Against measurements on chalcogenide films and glasses, this method's mean error, and its root-mean-square error in a change, were: density 3% low and 4% (32 cases, and 1 with no value); Young's modulus 14% low and 20% (32 cases); index 7% high and 11% (18 cases); dielectric constant κ 4% high and 24% (8 cases, and 2 with no value); Tauc gap 22% low and 29% (27 cases). Over amorphous materials of all sorts, they were 1% high and 2% for 50 bond lengths, and 1% high and 13% for 53 coordination numbers. Between like materials the Tauc gap did no better than predicting no change. There were too few cases to judge dielectric constant κ. No formation energy or thermal conductivity was compared.", "properties": {"density": {"bar": "met", "least_change_taken_as_resolved": "10%"}, "Young's modulus": {"bar": "missed, with an error in a change of 20%, against a bar of 13% and 44% for predicting no change", "least_change_taken_as_resolved": "22%"}, "refractive index": {"bar": "missed, with an error in a change of 11%, against a bar of 3.5% and 22% for predicting no change", "least_change_taken_as_resolved": "13%"}, "mean bond length": {"bar": "missed, with an error in a change of 2.7% among films, against a bar of 2% and 22% for predicting no change", "least_change_taken_as_resolved": "4%"}, "mean coordination number": {"bar": "missed, with an error in a change of 13% (15% among films), against a bar of 10% and 69% for predicting no change", "least_change_taken_as_resolved": "17%"}}, "failed": {"Tauc gap, between like materials": "an error in a change of 29%, against a bar of 9% and 24% for predicting no change"}}, "atoms_in_the_cell": {"Ge": 44, "Te": 56}, "density_g_per_cm3": 5.327, "youngs_modulus_gpa": 22.381, "mean_coordination": 2.92, "mean_bond_length_angstrom": 2.682, "formation_energy_ev_per_atom": 0.065, "bulk_modulus_gpa": 18.687, "shear_modulus_gpa": 8.606, "failures": [], "structure_from_the_learned_potential": {"cubic_cell_side_angstrom": 14.66, "positions_angstrom": {"Ge": [[13.875, 8.471, 13.917], [9.148, 2.986, 9.742], [10.173, 12.371, 7.886], [6.804, 13.834, 11.395], [6.471, 0.526, 0.225], [6.682, 7.975, 10.915], [1.989, 11.207, 13.342], [12.953, 13.581, 1.739], [5.985, 6.077, 4.377], [2.133, 4.205, 4.793], [1.428, 8.158, 2.434], [13.279, 8.886, 9.481], [0.704, 14.231, 8.594], [10.969, 12.681, 5.558], [5.271, 8.736, 12.83], [3.633, 12.128, 6.183], [5.319, 11.01, 13.873], [8.451, 2.533, 2.637], [5.158, 9.718, 3.55], [4.462, 3.3, 0.373], [13.6, 5.3, 7.836], [4.572, 13.048, 2.297], [3.397, 2.307, 8.517], [12.196, 1.844, 7.255], [11.896, 6.208, 2.468], [12.591, 11.188, 2.302], [3.738, 8.405, 6.77], [7.732, 6.479, 2.675], [8.911, 14.336, 8.693], [9.188, 9.811, 3.274], [2.528, 1.595, 5.104], [2.2, 2.115, 0.033], [1.196, 5.93, 8.928], [2.673, 6.447, 13.319], [14.475, 4.718, 3.725], [12.959, 2.505, 0.191], [6.724, 5.082, 8.331], [9.956, 6.545, 10.529], [0.665, 14.2, 1.915], [11.949, 5.367, 11.345], [8.305, 9.777, 10.139], [0.219, 14.254, 12.251], [2.025, 10.633, 9.332], [11.573, 0.28, 3.23]], "Te": [[10.566, 10.275, 0.956], [9.886, 7.22, 4.053], [2.762, 8.728, 11.924], [11.344, 7.526, 0.112], [12.039, 7.391, 7.657], [0.64, 3.002, 12.764], [12.916, 14.56, 9.662], [14.39, 11.569, 12.009], [11.4, 2.787, 2.551], [2.107, 13.739, 4.019], [0.246, 10.451, 1.44], [9.361, 13.644, 3.709], [7.28, 8.783, 1.542], [4.556, 0.837, 6.553], [3.696, 5.551, 3.135], [6.048, 12.099, 4.429], [4.166, 12.227, 11.877], [8.204, 11.583, 11.95], [2.192, 14.027, 14.436], [12.172, 11.885, 9.484], [0.605, 6.33, 0.33], [4.574, 10.525, 8.244], [9.478, 0.532, 11.076], [0.95, 8.459, 7.932], [11.134, 4.53, 13.619], [12.923, 14.504, 5.473], [12.246, 10.519, 4.82], [9.155, 6.097, 8.077], [5.242, 1.717, 12.973], [13.945, 7.413, 3.975], [13.973, 7.013, 11.399], [2.6, 9.94, 4.754], [10.596, 8.999, 11.117], [7.999, 6.113, 12.158], [12.397, 14.505, 14.069], [3.076, 4.915, 7.144], [12.602, 4.168, 5.639], [5.009, 6.701, 14.464], [6.993, 12.566, 0.48], [3.673, 10.513, 1.201], [8.733, 10.257, 7.586], [6.455, 13.649, 8.731], [5.308, 1.544, 2.343], [6.394, 2.937, 9.684], [2.504, 14.551, 10.382], [4.973, 6.821, 9.294], [0.83, 1.833, 7.236], [12.692, 3.543, 9.676], [6.337, 8.267, 5.697], [8.971, 1.085, 0.432], [9.402, 1.79, 7.198], [0.469, 2.151, 2.116], [2.848, 4.353, 11.707], [6.599, 4.083, 5.854], [0.824, 12.047, 7.245], [8.038, 4.593, 0.978]]}}, "structure_relaxed_by_dft": {"cubic_cell_side_angstrom": 14.772, "positions_angstrom": {"Ge": [[13.986, 8.547, 13.936], [9.201, 3.05, 9.885], [10.153, 12.486, 7.985], [6.923, 13.992, 11.639], [6.428, 0.584, 0.108], [6.804, 8.078, 11.03], [1.963, 11.126, 13.391], [13.02, 13.572, 1.93], [6.093, 6.119, 4.42], [2.109, 4.263, 4.721], [1.484, 8.338, 2.484], [13.675, 9.003, 9.473], [0.653, 14.286, 8.642], [11.0, 12.718, 5.674], [5.389, 8.797, 12.993], [3.66, 12.24, 6.19], [5.273, 11.1, 14.056], [8.47, 2.446, 2.484], [5.22, 9.815, 3.58], [4.31, 3.355, 0.247], [13.716, 5.361, 7.761], [4.792, 13.175, 2.405], [3.318, 2.401, 8.562], [12.254, 1.77, 7.4], [12.094, 6.288, 2.476], [12.651, 11.195, 2.496], [3.895, 8.528, 6.806], [7.88, 6.507, 2.734], [8.926, 14.49, 8.791], [9.227, 9.84, 3.28], [2.598, 1.656, 5.156], [2.071, 2.13, 14.757], [1.216, 5.775, 8.896], [2.733, 6.542, 13.455], [14.479, 4.834, 3.7], [12.931, 2.175, 0.149], [6.833, 5.176, 8.463], [10.111, 6.684, 10.553], [0.638, 14.272, 1.973], [12.122, 5.489, 11.334], [8.355, 9.922, 10.248], [0.231, 14.368, 12.411], [2.042, 10.606, 9.318], [11.625, 0.229, 3.327]], "Te": [[10.683, 10.375, 1.026], [10.054, 7.286, 4.083], [2.904, 8.771, 11.961], [11.449, 7.559, 0.016], [12.225, 7.507, 7.77], [0.516, 3.023, 12.818], [12.929, 14.644, 9.647], [14.604, 11.717, 11.913], [11.373, 2.653, 2.468], [2.209, 13.982, 4.065], [0.131, 10.519, 1.457], [9.383, 13.771, 3.863], [7.379, 8.758, 1.524], [4.58, 0.92, 6.669], [3.8, 5.592, 3.142], [6.156, 12.183, 4.59], [4.094, 12.216, 12.004], [8.239, 11.662, 12.15], [2.171, 14.181, 14.559], [12.16, 11.94, 9.55], [0.689, 6.47, 0.369], [4.614, 10.654, 8.281], [9.47, 0.532, 11.216], [1.109, 8.346, 7.906], [11.514, 4.746, 13.72], [12.973, 14.507, 5.581], [12.228, 10.492, 4.996], [9.281, 6.067, 8.15], [4.989, 1.637, 13.018], [14.087, 7.547, 4.031], [14.194, 7.076, 11.443], [2.608, 10.074, 4.825], [10.708, 9.161, 11.082], [8.179, 6.218, 12.233], [12.444, 14.278, 14.321], [3.125, 4.888, 7.073], [12.661, 4.171, 5.63], [5.156, 6.563, 14.408], [6.996, 12.751, 0.445], [3.656, 10.791, 1.292], [8.608, 10.436, 7.678], [6.456, 13.826, 8.977], [5.315, 1.62, 2.245], [6.493, 3.077, 9.898], [2.379, 14.689, 10.49], [5.072, 6.933, 9.377], [0.841, 1.824, 7.269], [12.801, 3.617, 9.666], [6.475, 8.325, 5.712], [8.951, 1.139, 0.176], [9.469, 1.856, 7.31], [0.262, 2.102, 2.052], [2.802, 4.373, 11.961], [6.724, 4.184, 5.993], [0.82, 12.08, 7.264], [8.294, 4.685, 0.993]]}}, "run_times": ["melt and quench on a learned NEP in LAMMPS, and an anneal on PET-MAD-S 1.6, 6 runs (100 atoms): 686 to 1,038 s each on 4 vCPUs (Intel Xeon).", "r²SCAN+rVV10 relaxation in VASP, 6 runs (100 atoms): 483 to 2,418 s each on 16 vCPUs (AMD EPYC, Intel Xeon).", "r²SCAN response to a field in VASP, 2 runs (100 atoms): 1,969 to 2,316 s each on 16 vCPUs (AMD EPYC).", "r²SCAN+rVV10 force constants in VASP, 2 runs (100 atoms): 620 to 768 s each on 16 vCPUs (AMD EPYC).", "r²SCAN+rVV10 elastic constants in VASP, 6 runs (100 atoms): 798 to 1,278 s each on 16 vCPUs (AMD EPYC, Intel Xeon).", "HSE06 levels in VASP, 4 runs (100 atoms): 149 to 255 s each on 16 vCPUs (AMD EPYC, Intel Xeon).", "r²SCAN optical spectrum in VASP, 4 runs (100 atoms): 328 to 815 s each on 16 vCPUs (AMD EPYC, Intel Xeon).", "r²SCAN response to a field in VASP, with no result, 2 runs: 54 to 55 s each on 16 vCPUs (Intel Xeon)."]}